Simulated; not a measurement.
{"formula": "Fe3Ni2Pd", "space_group": "Cmmm", "property": "magnetocrystalline anisotropy and orbital moments", "method": {"name": "r²SCAN with spin–orbit coupling, in the projected form, by second variation, summed by tetrahedra", "program": "dft", "known_error": "On 20 ferromagnetic metals in our tests, given their measured structures and orders, it had the measured easy direction for 16 and the anisotropy constant within a factor of two for 10, but another order can reverse its sign. r²SCAN has no unique form for spins that can tilt. On 60 random magnets with small cells, in the DFT code but with smearing, older PAW data and coarser k-meshes, the spin–orbit part in its multicollinear form, which we trust less, differed from the projected form's by a median of 21%, and had the other sign for 6. In the projected form, second variation came within 10% of self-consistent runs for 56 of the 58 of those that had both."}, "notes": ["The anisotropy field is 2K/M, the magnetic hardness is √(K/μ₀M²), and the bound on the energy product is for a coercivity as large as that field.", "The anisotropy is for 0 K, and includes the dipolar energy. We haven't tested the orbital moments against measurements.", "An element's sites are numbered as they come in the structure.", "The remaining notes are on the crystal's structure and ground state.", "r²SCAN puts the magnetic metals Cr, Fe and Co too low in energy beside many of their compounds, so one that has been made can seem unstable, most of all where that element is among its competing phases.", "r²SCAN can give a metal moments that are too large, or that the real one lacks, and can choose the wrong order."], "values": {"anisotropy_constant_MJ_per_m3": 0.38, "anisotropy_energy_meV_per_magnetic_atom": 0.034, "easy_axis": "c", "hard_axis": "b", "direction_is_clear_of_the_k_point_error": true, "anisotropy_field_T": 0.57, "magnetic_hardness_parameter": 0.41, "bound_on_the_energy_product_kJ_per_m3": 507, "spin_magnetisation_T": 1.69, "orbital_moments_μB": {"spins along c": {"Fe1": 0.057, "Fe2": 0.055, "Ni": 0.044, "Pd": 0.029}, "spins along a": {"Fe1": 0.055, "Fe2": 0.05, "Ni": 0.046, "Pd": 0.03}}}, "structure": {"cell": {"a": 3.652, "b": 10.821, "c": 3.652}, "sites": [["Fe", "2a", 0, 0, 0], ["Fe", "4i", 0, 0.3276, 0], ["Ni", "4j", 0, 0.1703, 0.5], ["Pd", "2c", 0.5, 0, 0.5]], "relaxed_in": "r²SCAN", "starting_structure": "a calculated one from the Alexandria database"}, "ground_state": {"method": "r²SCAN", "program": "dft", "energy_above_hull_meV_per_atom": 25, "magnetic_order": "ferromagnetic"}, "notes_on_the_results": {"notes": ["Spin–orbit coupling is added to the collinear state by second variation. In r²SCAN the spin moments within atomic spheres are Fe1 3.12, Fe2 3.00, Ni 0.79, Pd 0.33 μB. The magnetic atoms are taken to be those of Fe1, Fe2 and Ni.", "The easiest direction is c. Spins along a cost 0.0345 meV per magnetic atom more, and along b, the hardest, 0.0442. The barrier between the first two is K = 0.383 MJ/m³, to within about 0.031 from the k-points and how they are summed.", "In meV per magnetic atom, the energy along a less that along c is made of +0.055 from spin–orbit coupling in second variation with smearing, +0.004 from removing the smearing and −0.025 from the dipolar fields between the atoms (without a sample's shape). Half the change in each element's spin–orbit energy is Fe +0.054, Ni −0.006, Pd +0.005. That splits what two elements cause together equally between them, and would add up to the first part if second order were exact.", "Orbital moments are means over a site's atoms, projected on orthogonalised (Löwdin) atomic orbitals, in second variation, and positive where parallel to the atom's spin.", "The dipolar part is summed over the spin density of the run without spin–orbit coupling. It leaves out each atom's field on itself, taking an atom to be all the points that lie nearest to it. With touching spheres as the atoms, it would be −0.024 meV per magnetic atom, in place of −0.025.", "In its projected form, r²SCAN sees the spin density only along the direction that is being tested, so a tilt of the spins away from that direction has no exchange field.", "The finest k-mesh has 16,200 points. The directions' energies are summed on it by tetrahedra, which have no smearing but converge more slowly with the k-mesh. The density, the spin and orbital moments and the elements' shares have a Gaussian smearing of 0.1 eV. The PAW data and the cutoff, of 561 eV, are the defaults of the DFT code."]}, "run_times": {"this_property": ["r²SCAN single point (6 atoms, 600 k-points, spin-polarised): 21 s on 4 vCPUs (Intel Xeon).", "NumPy and SciPy, dipolar sum over the spin density: 3 s on 4 vCPUs (Intel Xeon).", "r²SCAN single point with force-theorem magnetic anisotropy, continued from the converged state, 2 runs (6 atoms, 600 k-points, spin-polarised): 2.8 min (4,800-point k-mesh for the non-self-consistent bands) and 6.4 min (16,200-point k-mesh for the non-self-consistent bands) on 4 vCPUs (Intel Xeon).", "Together these used 38 vCPU-minutes."]}}